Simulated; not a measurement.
{"formula": "V3Sb", "space_group": "Pm-3n", "property": "electric field gradients and quadrupole couplings", "method": {"name": "r²SCAN", "program": "dft", "known_error": "In our tests on 74 crystals, 83 quadrupole couplings of various elements lay typically 10% from the measured ones, and within 25% four times in five, though small ones can be far off."}, "notes": ["The gradients are for atoms at rest. Vzz is the tensor's principal value of largest size. A coupling is the size of eQVzz/h, for the isotope's tabulated quadrupole moment Q (Stone, IAEA, INDC(NDS)-0833, 2021).", "Spin–orbit coupling is left out, which can move the gradients at and beside Sb. In our tests it moved some heavy elements' by next to nothing, and Bi's in Bi₂Se₃ by over half."], "structure": {"cell": {"a": 4.905}, "sites": [["V", "6c", 0.25, 0, 0.5], ["Sb", "2a", 0, 0, 0]], "relaxed_in": "r²SCAN", "starting_structure": "a measured one from the Crystallography Open Database"}, "values": {"sites": {"V": {"Vzz_1e21_V_per_m2": -2.08, "asymmetry": 0.0, "Vzz_axis": "along ⟨100⟩ (towards a neighbouring V)", "isotope": "51V", "quadrupole_coupling_size_MHz": 2.62, "highest_NQR_line_MHz": 0.561}, "Sb": {"Vzz_1e21_V_per_m2": 0.0}}}, "ground_state": {"method": "r²SCAN", "program": "dft", "energy_above_hull_meV_per_atom": 0, "magnetic_order": "none"}, "notes_on_the_results": {"notes": ["By Löwdin's projections, V's d orbitals hold 4.12 electrons, and dxy + dx²−y² − (dxz + dyz)/2 − dz² is −0.10, with z along the axis of Vzz. These counts move charge from anions to cations, so they compare only between sites with like neighbours, and to about 0.03 electron. A positive imbalance makes Vzz more positive, but uneven p orbitals, which aren't counted, often outweigh it."]}, "run_times": {"this_property": ["r²SCAN single point with electric field gradients, 2 runs (8 atoms): 6 s (1,458 k-points) and 8 s (3,456 k-points) on 4 vCPUs (AMD EPYC).", "r²SCAN single point (8 atoms, 686 k-points): 4 s on 4 vCPUs (AMD EPYC).", "Together these used 72 vCPU-seconds."]}}